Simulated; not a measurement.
{"formula": "C16H13BrO2S", "space_group": "P-1", "property": "spin–orbit splittings at the band edges", "method": {"name": "r²SCAN with spin–orbit coupling", "program": "dft", "known_error": "In our tests on 11 semiconductors with no atom heavier than tellurium, r²SCAN's split-off energies were typically 5% under the measured ones (in Carrier and Wei, arXiv:cond-mat/0403409), while its gaps are usually too narrow, and its spin splittings have had only one test against measurement (Sakano et al., arXiv:1205.3005)."}, "notes": ["The bands, and so the gap, were made self-consistent with spin–orbit coupling, with no atom moved.", "The crystal has an inversion, which with time reversal keeps every level twofold, so no band's spins are split.", "Coordinates of k are in the reciprocal axes of the conventional cell.", "The remaining notes are on the crystal's structure and ground state.", "In a crystal of molecules, the gap in r²SCAN+rVV10 was typically 35 to 45% narrower than by G₀W₀ in our tests."], "structure": {"cell": {"a": 7.697, "b": 8.165, "c": 12.027, "alpha": 76.94, "beta": 71.29, "gamma": 69.52}, "sites": [["C", "2i", 0.0753, 0.3879, 0.3354], ["C", "2i", 0.0883, 0.4031, 0.2158], ["C", "2i", 0.1391, 0.0246, 0.734], ["C", "2i", 0.1477, 0.22, 0.389], ["C", "2i", 0.1626, 0.9662, 0.847], ["C", "2i", 0.1722, 0.257, 0.1523], ["C", "2i", 0.1809, 0.2818, 0.0233], ["C", "2i", 0.23, 0.0704, 0.3302], ["C", "2i", 0.2352, -0.0032, 0.5225], ["C", "2i", 0.2436, 0.0897, 0.2096], ["C", "2i", 0.2566, 0.927, 0.6406], ["C", "2i", 0.2836, 0.9264, 0.4191], ["C", "2i", 0.3001, 0.8075, 0.8681], ["C", "2i", 0.3892, 0.3155, 0.6754], ["C", "2i", 0.3956, 0.7682, 0.6641], ["C", "2i", 0.4166, 0.7062, 0.778], ["H", "2i", 0.0176, 0.5016, 0.3827], ["H", "2i", 0.0271, 0.1453, 0.7181], ["H", "2i", 0.0352, 0.5326, 0.1692], ["H", "2i", 0.0395, 0.3005, 0.0117], ["H", "2i", 0.0729, 0.0442, 0.9177], ["H", "2i", 0.2254, 0.3978, 0.9762], ["H", "2i", 0.2821, 0.167, 0.9814], ["H", "2i", 0.3061, 0.9766, 0.1615], ["H", "2i", 0.3195, 0.4498, 0.6971], ["H", "2i", 0.3206, 0.2883, 0.618], ["H", "2i", 0.3866, 0.2201, 0.7552], ["H", "2i", 0.4932, 0.6934, 0.5927], ["H", "2i", 0.4736, 0.4159, 0.2062], ["O", "2i", 0.1533, 0.1762, 0.5048], ["O", "2i", 0.2764, 0.6794, 0.3139], ["S", "2i", 0.3641, 0.7001, 0.4026], ["Br", "2i", 0.3257, 0.7311, 0.025]], "relaxed_in": "r²SCAN+rVV10", "starting_structure": "a measured one from the Crystallography Open Database"}, "values": {"r²SCAN_gap_without_the_coupling_eV": 2.77, "r²SCAN_gap_with_the_coupling_eV": 2.77, "valence_top_at": "zone-boundary point k = (0.5, 0.5, 0)", "conduction_bottom_at": "zone-boundary point k = (0.5, 0.5, 0)", "valence_spin_splitting_meV": 0, "valence_spin_splitting_coefficient_α_eV_Å": 0, "conduction_spin_splitting_meV": 0, "conduction_spin_splitting_coefficient_α_eV_Å": 0}, "ground_state": {"method": "r²SCAN+rVV10", "program": "dft", "energy_above_hull_meV_per_atom": 221, "magnetic_order": "none"}, "notes_on_the_results": {"notes": ["Without the coupling, neither edge is a threefold level that lies clear of the other bands, so no split-off energy is given.", "The remaining notes are on the crystal's structure and ground state.", "Its volume ends 5% smaller than in the measured structure from which it began. The calculation leaves out thermal and zero-point expansion."]}, "run_times": {"this_property": ["r²SCAN single point, 2 runs (66 atoms): 16 s (18 k-points) and 32 s (60 k-points) on 16 vCPUs (Intel Xeon).", "r²SCAN single point with band energies, 2 runs (66 atoms, 18 k-points): 20 s (bands at 7 k-points) and 39 s (bands at 96 k-points) on 16 vCPUs (Intel Xeon).", "r²SCAN+SOC single point with band energies (66 atoms, 18 k-points, with a search for the band edges over many further k-points): 20 s on 16 vCPUs (AMD EPYC).", "Together these used 34 vCPU-minutes."]}}